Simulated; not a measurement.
{"formula": "Cu2Mg7O9", "space_group": "P-1", "property": "lattice thermal conductivity", "of": {"temperature_K": 300}, "method": {"name": "the phonons' Boltzmann equation with three-phonon, four-phonon and isotope scattering but none by spins, and wave-like tunnelling between branches, on forces from r²SCAN", "program": "The DFT code, phono3py 4.13 and FourPhonon 1.3, with our own scripts for the force constants", "known_error": "In our test of r²SCAN near 300 K on 44 crystals that are bonded in three dimensions, it lay typically 13% above single crystals' measured values and 50% above polycrystals', and one in ten was off by a factor of 2. None of those was a metal or a magnet, or held hydrogen."}, "notes": ["The conductivity is a mean over directions, for the perfect lattice as it is at 0 K, whether or not that survives to this temperature.", "The force constants were fitted to the forces in 70 randomly displaced supercells, with Born charges found by perturbation theory with PBEsol+U, on the crystal as relaxed in that, with a U of 7 eV on Cu.", "The forces are those of the antiferromagnetic state that was calculated, at 0 K. Heat that the spins carry is left out, and so is their scattering of phonons. That scattering would lower the lattice's part, above all where the spins are disordered. In our test at 300 K, MnF₂, MnO and MnTe, and NiO and Fe₂O₃ with a U, came out at 0.7 to 1.4 times their measured conductivities, but Cr₂O₃ at 3.4 times.", "The strongest bonds set the cubic forces' share, which says little of a loosely held atom.", "The carriers' medians are weighted by the heat that each mode carries, and that of the free path needn't be the product of the other two. These medians follow whichever modes still carry the heat, so more scattering can raise them.", "Branches are counted from the lowest at each wavevector.", "The phonons' mesh has 375 wavevectors, and a listed mode's share of the heat is that of all its equivalent wavevectors together. The modes nearest Γ also stand for the longer waves that the mesh misses, so their shares, and those of the lowest frequencies, depend on the mesh.", "Tunnelling between branches is in the conductivity, and is left out of the shares of the heat and of the medians.", "This cell is nearly made up of copies of a smaller one, whose branches it folds together, so tunnelling's share isn't settled. In our test, on structures that a learned potential relaxed and with its forces, practically pure MgO, Si and AlN in cells of 16 to 64 atoms got 11 to 25% less conductivity than in their own cells, and up to 22% of it counted as tunnelling, against under 1%.", "The crystal is taken as perfectly ordered, and any mixing of its elements on one kind of site, as in a solid solution, would usually lower the conductivity, and greatly if their masses differ widely.", "An element's sites are numbered in the order in which the structure lists them.", "The heat capacity and the diffusivity too are the vibrations' alone.", "Wavevectors q are in the reciprocal axes of the conventional cell.", "The remaining notes are on the crystal's structure and ground state.", "r²SCAN can choose the wrong magnetic order, or give one to a crystal that really has none."], "caution": "The crystal's structure or ground state is in some doubt; see the notes after the results.", "values": {"conductivity_W_per_m_K": 12, "conductivity_by_axis_W_per_m_K": {"a": 14, "b": 10, "c": 11}, "principal_conductivities_W_per_m_K": [9.3, 11, 15], "isotopically_pure_conductivity_W_per_m_K": 12, "conductivity_in_100_nm_grains_W_per_m_K": 7.7, "conductivity_by_axis_within_one_100_nm_grain_W_per_m_K": {"a": 9.6, "b": 6.3, "c": 7.3}, "frequency_below_which_heat_is_carried_in_100_nm_grains_cm-1": {"50%": 135, "90%": 377}, "percent_of_heat_by_the_lowest_three_branches_in_100_nm_grains": 55, "lattice_thermal_diffusivity_mm2_per_s": 3.5, "isochoric_heat_capacity_MJ_per_m3_K": 3.37, "heat_carriers": {"median_free_path_nm": 44, "median_speed_km_per_s": 4.6, "median_lifetime_ps": 8.6, "percent_of_heat_capacity_that_carries_half_the_heat": 0.57}, "frequency_below_which_heat_is_carried_cm-1": {"50%": 99, "90%": 326}, "percent_of_heat_by_frequency_cm-1": {"0 to 50": 8, "50 to 100": 43, "100 to 150": 21, "150 to 200": 7, "200 to 250": 4, "250 to 300": 5, "300 to 350": 4, "350 to 400": 3, "400 to 450": 2, "over 450": 3}, "percent_of_heat_by_branch": {"1": 14, "2": 35, "3": 21, "4": 3, "5": 2, "6": 2, "7 to 54": 23}, "modes_that_carry_the_most_heat": [{"branch": 3, "at": "q = (0, 1/5, 0)", "equivalent_wavevectors": 2, "frequency_cm-1": 81, "speed_km_per_s": 8.8, "lifetime_ps": 24, "percent_of_heat": 4.6}, {"branch": 2, "at": "q = (1/15, 0, 0)", "equivalent_wavevectors": 2, "frequency_cm-1": 39, "speed_km_per_s": 5.3, "lifetime_ps": 78, "percent_of_heat": 4.1}, {"branch": 2, "at": "q = (1/15, −1/5, 0)", "equivalent_wavevectors": 2, "frequency_cm-1": 59, "speed_km_per_s": 5.0, "lifetime_ps": 60, "percent_of_heat": 3.1}, {"branch": 2, "at": "q = (1/15, 1/5, −1/5)", "equivalent_wavevectors": 2, "frequency_cm-1": 80, "speed_km_per_s": 5.5, "lifetime_ps": 54, "percent_of_heat": 2.9}, {"branch": 3, "at": "q = (0, 0, 1/5)", "equivalent_wavevectors": 2, "frequency_cm-1": 77, "speed_km_per_s": 8.7, "lifetime_ps": 15, "percent_of_heat": 2.6}, {"branch": 3, "at": "q = (1/15, 0, 0)", "equivalent_wavevectors": 2, "frequency_cm-1": 62, "speed_km_per_s": 8.1, "lifetime_ps": 20, "percent_of_heat": 2.5}, {"branch": 2, "at": "q = (1/15, 0, 1/5)", "equivalent_wavevectors": 2, "frequency_cm-1": 67, "speed_km_per_s": 5.4, "lifetime_ps": 47, "percent_of_heat": 2.4}, {"branch": 2, "at": "q = (0, 1/5, −1/5)", "equivalent_wavevectors": 2, "frequency_cm-1": 67, "speed_km_per_s": 5.5, "lifetime_ps": 35, "percent_of_heat": 2.1}], "heat_capacity_weighted_anharmonic_linewidth_percent_of_frequency": 1.3, "cubic_forces_at_classical_thermal_displacements_percent_of_harmonic": 14, "four_phonon_percent_of_heat_carrying_phonons_scattering": 7, "tunnelling_percent_of_conductivity": null}, "structure": {"cell": {"a": 3.015, "b": 7.309, "c": 7.769, "alpha": 90.78, "beta": 98.83, "gamma": 93.35}, "sites": [["Cu", "2i", 0.1089, 0.6661, 0.2222], ["Mg", "1a", 0, 0, 0], ["Mg", "2i", 0.2341, 0.3334, 0.4474], ["Mg", "2i", 0.337, 0.0022, 0.6701], ["Mg", "2i", 0.4321, 0.6674, 0.8875], ["O", "1c", 0, 0.5, 0], ["O", "2i", 0.122, 0.1654, 0.2243], ["O", "2i", 0.2166, 0.8338, 0.442], ["O", "2i", 0.2824, 0.5081, 0.6632], ["O", "2i", 0.4987, 0.838, 0.1052]], "relaxed_in": "r²SCAN", "starting_structure": "a calculated one from the Alexandria database"}, "ground_state": {"method": "r²SCAN", "program": "dft", "energy_above_hull_meV_per_atom": 47, "magnetic_order": "antiferromagnetic"}, "notes_on_the_results": {"notes": ["The direction of the lowest principal value lies 45° from b.", "The conductivity would be 10% higher without four-phonon scattering, and 1% lower in the relaxation-time approximation.", "Our own correction for the longest sound waves, which phono3py's mesh samples poorly, gives 15% of the conductivity.", "The grains' walls are taken to scatter every phonon. The conductivity in grains includes 0.85 W/(m K) of tunnelling, which was calculated again with the walls' scattering added to the modes' widths. The values by axis within one grain include tunnelling.", "Tunnelling isn't calculated again for the mean values without four-phonon scattering and with one isotope of each element, but is held at 0.84 W/(m K).", "By the fitted force constants, the lowest optical mode at Γ is 136 cm⁻¹, moving the atoms mostly along a, with 97% of its kinetic energy on Cu; and the lowest mode of the waves that double the cell, at q = (0, 0, 1/2), is 96 cm⁻¹, with 48% of its kinetic energy on Cu, 29% on Mg (16% on Mg4) and 23% on O. A mode can be low because its atoms are heavy, so these shares needn't show which atom is held most loosely.", "A separate calculation of its harmonic spectrum, by frozen waves, found no imaginary mode at its own wavevectors.", "The remaining notes are on the crystal's structure and ground state.", "The crystal's relaxation began in space group C2/m with 18 atoms in the primitive cell, and didn't keep that symmetry.", "Against the structure on which the magnetic orders were first compared, the lowest one's relaxation strains the crystal by up to 4.7% and shifts atoms by up to 0.16 Å.", "Without a U, the gap in r²SCAN of a compound with moments on an open d shell can be several times too narrow."]}, "run_times": {"this_property": ["Drawing of randomly displaced supercells: 6 s on 4 vCPUs (AMD EPYC).", "r²SCAN single point, 74 runs (spin-polarised): from 44 s (108 atoms, 6 k-points) to 4.0 min (180 atoms, 9 k-points) on 16 vCPUs, summing to 1.9 h.", "PBEsol+U single point, 4 runs (spin-polarised): from 20 s (36 atoms, 36 k-points) to 84 s (36 atoms, 120 k-points) on 16 vCPUs (AMD EPYC), summing to 2.7 min.", "PBEsol+U search for the lowest filling of the orbitals (36 atoms, 8 k-points, spin-polarised, light settings): 1.9 min on 4 vCPUs (AMD EPYC).", "PBEsol+U relaxation (36 atoms, 36 k-points, spin-polarised, 6 steps): 44 s on 16 vCPUs (AMD EPYC).", "PBEsol+U single point with band energies, 3 runs (18 atoms, 240 k-points, spin-polarised): from 31 s (bands at 15 k-points) to 53 s (bands at 202 k-points) on 16 vCPUs (AMD EPYC), summing to 2.2 min.", "PBEsol+U DFPT permittivity and Born charges with their ground state (18 atoms, 96 k-points, 384-point k-mesh for the field's response in a reduced basis, spin-polarised): 5.3 min on 32 vCPUs (Intel Xeon).", "phono3py and FourPhonon, phonon Boltzmann transport with three-phonon scattering and randomly sampled four-phonon processes, after a fit of force constants to given forces (18 atoms, 375 three-phonon q-points): 13 min on 16 vCPUs (AMD EPYC).", "Together these used 38 vCPU-hours."]}}